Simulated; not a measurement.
{"formula": "PbTeO3", "space_group": "P4_1", "property": "point defect", "of": {"defect": "Sb on Te's site"}, "method": {"name": "HSE06 supercell at one k-point, with the atoms held where r²SCAN left them after a search in PBEsol, and corrected for its size", "program": "VASP 6.6.1, with our DFT code for the band gap and the permittivities, and pydefect 0.10.1 for the correction"}, "notes": ["Charges from +3 to −1 were calculated, in a supercell of 80 atoms whose images lie 10.7 Å apart. There, at one mean-value k-point, away from Γ, VASP relaxed 14 defect structures with PBEsol, and then, with r²SCAN, the best at each charge that the defect held. A relaxation stops, often at its first step in the second functional, once it is predicted to gain under 4 meV more in the first or 8 meV in the second, and that gain is counted. One that runs out of steps may have up to 50 meV left. The size correction (after Kumagai and Oba) uses a static permittivity of 22 to 28 by axis.", "This Sb has no valence electron left to give once the defect's charge is +1, so at +3 the further holes are on the host's atoms. Only the nearest neighbours are listed, so longer bonds may be left out.", "The remaining notes are on the crystal's structure and ground state.", "The gap in r²SCAN is typically 20 to 30% too narrow, by our tests.", "With spin–orbit coupling a gap in r²SCAN is usually too narrow, so it needn't be nearer the real one than the gap without."], "caution": "Some of these results are doubtful; see the notes after them.", "values": {"host_band_gap_eV": 3.82, "stable_charges": [3, 1, -1], "transition_levels": [{"charges": "+3/+1", "above_valence_band_eV": 0.56, "below_conduction_band_eV": 3.26}, {"charges": "+1/-1", "above_valence_band_eV": 1.59, "below_conduction_band_eV": 2.23}]}, "structure": {"cell": {"a": 5.363, "c": 11.998}, "sites": [["Pb", "4a", 0.2442, 0.2441, 0], ["Te", "4a", 0.2497, 0.2562, 0.4913], ["O", "4a", 0.018, 0.6143, 0.3387], ["O", "4a", 0.0634, 0.8801, 0.9521], ["O", "4a", 0.1215, 0.4773, 0.5976]], "relaxed_in": "r²SCAN", "starting_structure": "a calculated one from the Materials Project"}, "ground_state": {"method": "r²SCAN", "program": "our DFT code", "energy_above_hull_meV_per_atom": 0, "magnetic_order": "none"}, "notes_on_the_results": {"notes": ["VASP then ran HSE06 on six of the defect's structures and on the perfect cell, with the atoms held. Those are the states that were stable in r²SCAN or might become so, and the hybrid hasn't tested any other charge. The valence-band top is the perfect cell's highest level, moved by r²SCAN's step from its k-point to the true top, and the gap of 3.8 eV is HSE06's by our DFT code. These values leave out spin–orbit coupling, which narrows the ground state's gap by 0.19 eV.", "As the Fermi level rises through the gap, the defect's charge goes from +3 to +1, then −1. (+3/+1) lies 0.56 eV above the valence-band top and 3.26 eV below the conduction-band bottom. It takes more than one electron at once (negative U), and there the charge +2 lies 0.22 eV higher. (+1/−1) lies 1.59 eV above the valence-band top and 2.23 eV below the conduction-band bottom. It takes more than one electron at once (negative U), and there the charge 0 lies 0.52 eV higher.", "Counting from the valence-band top, the study from r²SCAN's energies, in the same gap, has (+3/+1) at 0.54 eV; (+1/−1) at 1.50 eV.", "At a charge of −1, it has 3 O at 1.97 Å, where Te had 3 O at 1.88 Å. At a charge of +1, it has 5 O at 1.90 to 2.09 Å, where Te had 3 O at 1.88 Å, and lies 0.4 Å off the site, and 2 O atoms have moved 0.9 Å towards the defect's site. At a charge of +3, it has 5 O at 1.88 to 2.10 Å, where Te had 3 O at 1.88 Å, and lies 0.7 Å off the site, and 2 O atoms have moved 1.1 to 1.3 Å off their sites.", "In the study in r²SCAN, the last hole at a charge of +3 is bound hardly more deeply, if at all, than one that traps itself in the perfect crystal, which gains 0.41 eV with its self-interaction avoided. So it may belong or pass to the host, and that charge may not be stable. In such a compound of Pb, HSE06's gap may be too wide as well as too narrow, and the levels' depths err with it."], "on_the_method": {"known_error": "Twenty donors' levels were 0.13 eV from measured ones on average, but the eight deeper than 0.1 eV were 0.3 off and the worst 1.2."}}, "run_times": {"this_property": ["Our DFT code, r²SCAN single point (20 atoms, 36 k-points): 16 s on 4 vCPUs (Intel Xeon 6975P-C).", "Our DFT code, HSE06 single point with band energies (20 atoms, 16 k-points, bands at 3 k-points): 86 s on 16 vCPUs (Intel Xeon).", "Our DFT code, r²SCAN single point with band energies (20 atoms, 64 k-points, bands at 4 k-points): 12 s on 4 vCPUs (AMD EPYC 9R45).", "Our DFT code, r²SCAN DFPT Γ-point phonons, permittivity and Born charges with their ground state (20 atoms, 36 k-points, further k-points of its own for the field's response): 4.5 min on 4 vCPUs (Intel Xeon Platinum 8375C).", "pydefect, finite-size charge corrections, 26 runs: 2 to 4 s each on 4 vCPUs (AMD EPYC), summing to 66 s.", "Its runs, timed or not, include those on the perfect crystal, and the semilocal search for the defect's structures."]}}